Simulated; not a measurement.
{"formula": "Na4Sc3SbSe8", "space_group": "R-3m", "property": "Mössbauer parameters", "of": {"nucleus": "121Sb"}, "method": {"name": "r²SCAN", "program": "dft", "known_error": "In our tests its isomer shifts missed 16 measured ones by 0.5 mm/s on average, and its quadrupole couplings missed 83 measured ones of various elements, three of them Sb's, by 10% in the median."}, "notes": ["The parameters are for atoms at rest. Velocities are for the γ ray of 37.13 keV. The coupling is eQVzz, for the ground level's tabulated quadrupole moment Q of −543 mb (Stone, IAEA, INDC(NDS)-0833, 2021).", "The isomer shift is against InSb, from the density at the nucleus by a straight line that is fitted to the measured shifts of 16 sites. In our tests that line put InSb itself at +0.47 mm/s, and not at zero. How well it ranks similar crystals hasn't been tested.", "Spin–orbit coupling is left out, which can move the gradients at and beside Sb. In our tests it moved some heavy elements' by next to nothing, and Bi's in Bi₂Se₃ by over half.", "The remaining notes are on the crystal's structure and ground state.", "The gap in r²SCAN is typically 20 to 30% too narrow, by our tests."], "values": {"sites": {"Sb": {"isomer_shift_mm_per_s": -8.19, "quadrupole_coupling_mm_per_s": 0.95, "Vzz_1e21_V_per_m2": -2.16, "asymmetry": 0, "Vzz_axis": "along c"}}}, "structure": {"cell": {"a": 7.982, "c": 20.652}, "sites": [["Na", "3a", 0, 0, 0], ["Na", "9e", 0.5, 0, 0], ["Sc", "9d", 0.5, 0, 0.5], ["Sb", "3b", 0, 0, 0.5], ["Se", "6c", 0, 0, 0.2396], ["Se", "18h", 0.1613, 0.8387, 0.0927]], "relaxed_in": "r²SCAN", "starting_structure": "a calculated one from the Alexandria database"}, "ground_state": {"method": "r²SCAN", "program": "dft", "energy_above_hull_meV_per_atom": 12, "magnetic_order": "none"}, "notes_on_the_results": {"notes": ["By Löwdin's projections, Sb's valence shell holds 1.93 s and 2.34 p electrons, of which the p orbital along the axis of Vzz holds 0.80 electrons, and the two across it 0.77 each on average. These counts move charge from anions to cations, so they compare only between sites with like neighbours, and to about 0.03 electron. In our tests an imbalance of under 0.2 electron followed the gradient poorly. In a few test crystals an s electron was worth about −19 mm/s of shift, and a p electron +1."]}, "run_times": {"this_property": ["r²SCAN single point with electric field gradients (16 atoms, 5×5×5 k-mesh): 14 s on 4 vCPUs (Intel Xeon).", "r²SCAN single point (16 atoms, 5×5×5 k-mesh): 20 s on 4 vCPUs (Intel Xeon).", "Together these used 2.3 vCPU-minutes."]}}